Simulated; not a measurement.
{"formula": "NbC", "space_group": "Fm-3m", "property": "relaxed structure and ground state", "method": {"name": "r²SCAN-L", "program": "VASP 6.6.1", "in_general": "The crystal is relaxed with density functional theory in VASP, a plane-wave PAW code, using r²SCAN-L, a meta-GGA functional that takes the density's Laplacian in place of the orbitals' kinetic energy, with spin. DFT starts from a learned potential's guess (PET-MAD or PET-OMat) where that lies near the starting structure, and from the starting structure too where the guess goes far. A few collinear magnetic orders are tried wherever a moment survives, and the relaxation keeps the starting symmetry unless such an order lowers it. All this is at 0 K, for perfectly ordered crystals, without zero-point energy, spin–orbit coupling, a Hubbard U or long-range dispersion forces. VASP gives the energies, forces and stresses, and our own optimiser moves the atoms and the cell, with the stress corrected for the finite cutoff. With moments it converges badly in VASP at these settings. In our tests on 16 small magnets a tenth of its runs failed, and only four crystals had a result after four or more hours on 16 CPUs. Four elements that it doesn't take here converged in it to energies that seem too low by over 0.1 eV per atom, and a compound could do the same.", "caveats": ["In our tests this functional took one or more elements, which it isn't run on, to energies that seem too low by over 0.1 eV per atom. A compound could do the same."]}, "structure": {"cell": {"a": 4.486}, "sites": [["Nb", "4a", 0, 0, 0], ["C", "4b", 0.5, 0.5, 0.5]], "relaxed_in": "r²SCAN-L", "starting_structure": "a measured one from the Crystallography Open Database", "before_relaxation": {"space_group": "Fm-3m", "cell": {"a": 4.469}, "sites": [["Nb", "4a", 0, 0, 0], ["C", "4b", 0.5, 0.5, 0.5]]}}, "values": {"volume_Å3_per_atom": 11.28, "density_g_per_cm3": 7.72, "formation_energy_eV_per_atom": -0.604, "band_gap_eV": 0.0, "magnetic_order": "none"}, "measured": ["Measured at an unlisted temperature: a = 4.469 Å (Wyckoff, Crystal Structures, volume 1, 1963; COD 9008682). The relaxed volume is 1.1% larger."], "notes_on_the_results": {"notes": ["Relaxed NbC: space group Fm-3m, 2 atoms in the primitive cell, 11.28 Å³ per atom, 7.72 g/cm³", "Neighbours: Nb has 6 C at 2.24 Å and 12 Nb at 3.17 Å [NbC₆ octahedron]. C has 6 Nb at 2.24 Å.", "Formation energy: −0.604 eV per atom, from bcc Nb (space group Im-3m) and graphite (space group P6_3/mmc).", "Magnetism: no moments. No lower state came from starting with parallel spins.", "Band gap (r²SCAN-L): none, so it is a metal. The density of states at the Fermi level, averaged over about 0.1 eV, is 0.37 per eV per atom."]}, "run_times": {"this_calculation": ["VASP, r²SCAN-L single point, 3 runs (2 atoms, light settings): from 27 s (12×12×12 k-mesh) to 36 s (12×12×12 k-mesh, spin-polarised) on 4 vCPUs (AMD EPYC), summing to 92 s.", "The learned potential PET-OMat, finite-difference Hessian to precondition DFT's relaxation, 2 runs (2 atoms): 8 to 9 s each on 4 vCPUs (AMD EPYC).", "VASP, r²SCAN-L relaxation, 2 runs (2 atoms, 3 steps): 90 s (2,000 k-points) and 91 s (17×17×17 k-mesh) on 4 vCPUs.", "VASP, r²SCAN-L single point with band energies (2 atoms, 12×12×12 k-mesh, bands at 177 k-points): 40 s on 4 vCPUs (Intel Xeon).", "Together these used 22 vCPU-minutes."]}}